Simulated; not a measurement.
{"formula": "MnRhCu14", "space_group": "Amm2", "property": "relaxed structure and formation energy", "method": {"name": "r²SCAN", "program": "dft", "known_error": "On magnetic metals in our tests, it missed measured formation enthalpies by 0.08 eV per atom and volumes by 2% on average. Its competing phases and elements may have used any of our builds. Put on one zero, their energies agreed within 0.13 meV per atom in nine of ten, but about one magnetic run in fifty ended in another state."}, "notes": ["A learned potential took the relaxation's first steps, and DFT finished it. No distortion of lower symmetry was looked for, except any that an order of spins or orbitals brings, so the crystal may be unstable against one.", "The hull is built from a list of measured and predicted phases of these elements, in the same method. Most of those were relaxed by a learned potential and then loosely by DFT, which in a few left the potential's cell as it was.", "In our tests the cohesive energies of 22 transition metals missed by 0.4 eV per atom on average, and a compound carries its elements' errors in proportion.", "The states at the Fermi level are averaged over about 0.1 eV.", "A label such as Cu1 counts that element's sites, in the structure's order.", "The formation energy is relative to antiferromagnetic δ-Mn (lower in r²SCAN than its usual form), fcc Rh and fcc Cu.", "Our list of phases has no other structure of this formula, so none was compared.", "r²SCAN can give a metal moments that are too large, or that the real one lacks, and can choose the wrong order."], "structure": {"cell": {"a": 8.377, "b": 5.088, "c": 8.888}, "sites": [["Mn", "2a", 0, 0, 0], ["Rh", "2a", 0, 0, 0.4987], ["Cu", "2b", 0.5, 0, 0.1663], ["Cu", "2b", 0.5, 0, 0.6668], ["Cu", "4c", 0.2522, 0, 0.33], ["Cu", "4c", 0.2524, 0, 0.8302], ["Cu", "4d", 0, 0.2493, 0.7481], ["Cu", "4e", 0.5, 0.2496, 0.9148], ["Cu", "8f", 0.2567, 0.2502, 0.0819]], "relaxed_in": "r²SCAN", "before_relaxation": {"source": "a calculated one from the Alexandria database", "space_group": "Amm2", "cell": {"a": 8.455, "b": 5.16, "c": 9.01}, "sites": [["Mn", "2a", 0, 0, 0], ["Rh", "2a", 0, 0, 0.4979], ["Cu", "2b", 0.5, 0, 0.1653], ["Cu", "2b", 0.5, 0, 0.6664], ["Cu", "4c", 0.2525, 0, 0.3296], ["Cu", "4c", 0.2517, 0, 0.8304], ["Cu", "4d", 0, 0.2492, 0.7478], ["Cu", "4e", 0.5, 0.2495, 0.9145], ["Cu", "8f", 0.2553, 0.2496, 0.0814]]}}, "values": {"formation_energy_eV_per_atom": -0.012, "energy_above_hull_meV_per_atom": 40, "cohesive_energy_eV_per_atom": 3.96, "band_gap_eV": 0.0, "states_at_fermi_level_per_eV_per_atom": 0.33, "unenhanced_sommerfeld_coefficient_mJ_per_K2_per_mol_of_atoms": 0.78, "density_g_per_cm3": 9.18, "volume_Å3_per_atom": 11.84, "magnetic_order": "antiferromagnetic", "kind_of_order_is_decided_in_this_method": true, "net_moment_μB_per_formula_unit": 0.0, "dimensions_of_bonding": 3, "is_polar": true, "nearest_neighbours_Å": {"Cu–Cu": 2.52, "Mn–Rh": 2.54}, "neighbours": {"Mn": "2 Rh at 2.54 Å and 10 Cu (2 at 2.55, 2 at 2.57 and 6 at 2.60 Å) [anticuboctahedron]", "Rh": "2 Mn at 2.54 Å and 10 Cu at 2.55 to 2.61 Å [anticuboctahedron]", "Cu1, Cu2 and Cu6": "12 Cu at 2.52 to 2.58 Å [anticuboctahedron]", "Cu3": "11 Cu at 2.53 to 2.58 Å and 1 Rh at 2.59 Å [cuboctahedron]", "Cu4": "11 Cu at 2.53 to 2.57 Å and 1 Mn at 2.60 Å [cuboctahedron]", "Cu5": "8 Cu at 2.54 to 2.61 Å, 2 Mn at 2.55 and 2.57 Å and 2 Rh at 2.55 and 2.57 Å [anticuboctahedron]", "Cu7": "10 Cu at 2.52 to 2.61 Å, 1 Mn at 2.60 Å and 1 Rh at 2.61 Å [cuboctahedron]"}, "lowest_mixture_of_other_formulas": [{"formula": "Cu", "share_of_atoms": 0.875}, {"formula": "MnRh", "space_group": "Pm-3m", "share_of_atoms": 0.125, "formation_energy_eV_per_atom": -0.42, "structure_is_from": "the Materials Project"}], "energy_above_that_mixture_meV_per_atom": 40}, "run_times": {"relaxation_and_ground_state": ["The learned potential PET-OMat, first guess at the structure, which DFT may not use (16 atoms): 12 s on 4 vCPUs (AMD EPYC).", "r²SCAN single point (16 atoms, 48 k-points, spin-polarised): 58 s on 4 vCPUs (Intel Xeon).", "r²SCAN single point, 9 runs (spin-polarised): from 29 s (16 atoms, 180 k-points, light settings) to 3.9 min (32 atoms, 384 k-points) on 16 vCPUs (Intel Xeon), summing to 13 min.", "r²SCAN relaxation, 3 runs (spin-polarised): from 53 s (16 atoms, 240 k-points, 5 steps) to 4.1 min (32 atoms, 384 k-points, 4 steps) on 16 vCPUs (Intel Xeon), summing to 8.4 min.", "r²SCAN single point (32 atoms, 384 k-points, spin-polarised): 11 min on 32 vCPUs (Intel Xeon).", "r²SCAN relaxation (32 atoms, 384 k-points, spin-polarised, 6 steps): 47 min on 32 vCPUs (Intel Xeon).", "r²SCAN single point with band energies (32 atoms, 384 k-points, bands at 136 k-points, spin-polarised): 6.4 min on 16 vCPUs (Intel Xeon).", "Together these used 38 vCPU-hours."]}}